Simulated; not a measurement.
{"series": "Core levels after adsorption of light diatomic gases on Ru(0001), with a full layer of H in fcc hollows", "what_changes": "the molecule", "about": "These values are gathered from the members' own records, and the series may have further members that aren't given here. A pair of members is compared in the methods that have both. The methods disagree on it if two put it in opposite orders, each by more than any stated margin, and it's otherwise too close to tell if one is within that margin. Signs are counted likewise. A percentage is null where the mean size is within the margin. Agreement between methods doesn't show that they're right.", "quantities": [{"quantity": "O 1s binding energy from the Fermi level, in eV", "methods_and_checks": ["Plane-wave PAW DFT in VASP 6.6.1, as the difference of total energies with and without a core hole, corrected on a surface for the hole's periodic images. Each functional takes the same structure, which r²SCAN+rVV10 in our DFT code relaxed, mostly from a learned potential's proposal. Each element's binding energies are tied to one measured line, so the functionals' agreement on their size shows little, and it's their changes between members that test them. The runs have a frozen core, and on our test molecules r²SCAN's 2p shifts of Al, Si, P and S were on average 6 to 7% larger than all-electron PySCF's, by up to 0.6 eV, and some metals' were off by as large a share or more. A small shift whose initial- and final-state parts nearly cancel can be off by a larger one. A member with unlike atoms of an element gives the sort that its note names. Unless the quantity names an element, that atom can be of another element from one member to the next, as the one that binds comes first. Outside metals each face has its own zero, its vacuum level, so a change of binding energy between faces includes that of their potentials, and spectra wouldn't show it as it stands. Members can differ in their site and coverage, and their own records have the known errors."], "members": [{"member": "CO", "note": "1s of O in CO, bonded to C", "r²SCAN": 532.4, "RPBE": 532.32, "PBEsol": 532.38}, {"member": "NO", "note": "1s of O in NO, bonded to N", "r²SCAN": 530.44, "RPBE": 530.53, "PBEsol": 530.64}, {"member": "O2", "note": "1s of O in O2, bonded to O, and to 2 Ru of the surface", "r²SCAN": 531.26, "RPBE": 531.4, "PBEsol": 531.63}], "agreement": {"margin": 0.1, "all methods": {"on_each_member's_sign": {"agree": 3, "disagree": 0}, "on_each_pair's_order": {"agree": 3, "disagree": 0}}, "RPBE against r²SCAN": {"on_each_member's_sign": {"agree": 3, "disagree": 0}, "on_each_pair's_order": {"agree": 3, "disagree": 0}, "mean_difference": 0.05, "mean_absolute_difference_as_percent_of_the_mean_size": 0.0, "mean_absolute_difference_in_changes_between_members_as_percent_of_their_mean_size": 11.2}, "PBEsol against r²SCAN": {"on_each_member's_sign": {"agree": 3, "disagree": 0}, "on_each_pair's_order": {"agree": 3, "disagree": 0}, "mean_difference": 0.183, "mean_absolute_difference_as_percent_of_the_mean_size": 0.0, "mean_absolute_difference_in_changes_between_members_as_percent_of_their_mean_size": 19.9}}}, {"quantity": "shift from the substrate's own line, of a surface atom that the species has changed, in eV", "methods_and_checks": ["Plane-wave PAW DFT in VASP 6.6.1, as the difference of total energies with and without a core hole, corrected on a surface for the hole's periodic images. Each functional takes the same structure, which r²SCAN+rVV10 in our DFT code relaxed, mostly from a learned potential's proposal. Each element's binding energies are tied to one measured line, so the functionals' agreement on their size shows little, and it's their changes between members that test them. The runs have a frozen core, and on our test molecules r²SCAN's 2p shifts of Al, Si, P and S were on average 6 to 7% larger than all-electron PySCF's, by up to 0.6 eV, and some metals' were off by as large a share or more. A small shift whose initial- and final-state parts nearly cancel can be off by a larger one. A member with unlike atoms of an element gives the sort that its note names. Unless the quantity names an element, that atom can be of another element from one member to the next, as the one that binds comes first. Outside metals each face has its own zero, its vacuum level, so a change of binding energy between faces includes that of their potentials, and spectra wouldn't show it as it stands. Members can differ in their site and coverage, and their own records have the known errors."], "members": [{"member": "CO", "note": "3d5/2 of surface Ru bonded to 3 H and 9 Ru, and to C of the species", "r²SCAN": 0.32, "RPBE": 0.29, "PBEsol": 0.24}, {"member": "NO", "note": "3d5/2 of surface Ru bonded to 2 H and 9 Ru, and to N of the species", "r²SCAN": -0.18, "RPBE": -0.16, "PBEsol": -0.18}, {"member": "O2", "note": "3d5/2 of surface Ru bonded to 2 H and 9 Ru, and to O of the species", "r²SCAN": -0.02, "RPBE": -0.03, "PBEsol": -0.04}], "agreement": {"margin": 0.1, "all methods": {"on_each_member's_sign": {"agree": 2, "disagree": 0, "too_close_to_tell": 1}, "on_each_pair's_order": {"agree": 3, "disagree": 0}}, "RPBE against r²SCAN": {"on_each_member's_sign": {"agree": 2, "disagree": 0, "too_close_to_tell": 1}, "on_each_pair's_order": {"agree": 3, "disagree": 0}, "mean_difference": -0.00667, "mean_absolute_difference_as_percent_of_the_mean_size": 11.5, "mean_absolute_difference_in_changes_between_members_as_percent_of_their_mean_size": 10.0}, "PBEsol against r²SCAN": {"on_each_member's_sign": {"agree": 2, "disagree": 0, "too_close_to_tell": 1}, "on_each_pair's_order": {"agree": 3, "disagree": 0}, "mean_difference": -0.0333, "mean_absolute_difference_as_percent_of_the_mean_size": 19.2, "mean_absolute_difference_in_changes_between_members_as_percent_of_their_mean_size": 16.0}}}]}